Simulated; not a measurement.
{"formula": "C17H15ClO", "space_group": "P-1", "property": "Bader charges", "method": {"name": "r²SCAN+rVV10, with Bader's analysis of the density", "program": "our DFT code", "known_error": "In our tests on over 100 crystals, our DFT code's and VASP's mean charges of an element differed by 0.01 e in the median, and by about 0.3 e at most, in perchlorates, where our DFT code's match a calculation with all the electrons."}, "notes": ["Sites are numbered by element in the order of the structure's list, and are given only where an element's atoms differ by 0.05 e or more.", "A Bader charge is not an oxidation state: in a salt it's usually smaller, and in an alloy it also counts how the atoms share the space.", "Our own script averages the atoms' charges, and gives any maximum of the density on a bond between two like atoms of a non-metal or metalloid to those atoms.", "The remaining notes are on the crystal's structure and ground state.", "In a crystal of molecules, the gap in r²SCAN+rVV10 was typically 35 to 45% narrower than by G₀W₀ in our tests."], "structure": {"cell": {"a": 5.825, "b": 7.41, "c": 15.331, "alpha": 99.82, "beta": 99.15, "gamma": 96.08}, "sites": [["C", "2i", 0.0007, 0.1815, 0.1292], ["C", "2i", 0.0348, 0.2194, 0.0395], ["C", "2i", 0.0391, 0.8931, 0.7028], ["C", "2i", 0.1536, 0.7332, 0.1069], ["C", "2i", 0.1682, 0.7423, 0.0208], ["C", "2i", 0.1792, 0.1782, 0.2827], ["C", "2i", 0.1722, 0.4619, 0.6196], ["C", "2i", 0.1974, 0.2133, 0.198], ["C", "2i", 0.2168, 0.8888, 0.854], ["C", "2i", 0.2369, 0.9283, 0.77], ["C", "2i", 0.3012, 0.7176, 0.264], ["C", "2i", 0.3101, 0.4328, 0.7798], ["C", "2i", 0.3307, 0.6871, 0.1738], ["C", "2i", 0.3416, 0.4043, 0.6902], ["C", "2i", 0.4278, 0.7156, 0.4281], ["C", "2i", 0.4625, 0.6763, 0.3323], ["C", "2i", 0.4687, 0.3872, 0.8471], ["H", "2i", -0.0091, 0.7646, 0.1287], ["H", "2i", 0.0209, 0.5071, 0.6463], ["H", "2i", 0.1105, 0.3501, 0.5613], ["H", "2i", 0.1474, 0.7767, 0.2808], ["H", "2i", 0.1579, 0.4941, 0.7966], ["H", "2i", 0.2552, 0.5771, 0.5941], ["H", "2i", 0.3306, 0.2048, 0.3366], ["H", "2i", 0.3944, 0.5876, 0.4535], ["H", "2i", 0.3281, 0.7218, -0.0052], ["H", "2i", 0.3646, 0.2684, 0.1841], ["H", "2i", 0.3715, 0.9168, 0.9066], ["H", "2i", 0.4031, 0.987, 0.7568], ["H", "2i", 0.416, 0.203, 0.5278], ["H", "2i", 0.2796, 0.7918, 0.4348], ["H", "2i", 0.4378, 0.4098, 0.9158], ["O", "2i", 0.2312, 0.2199, 0.019], ["Cl", "2i", 0.0661, 0.939, 0.5971]], "relaxed_in": "r²SCAN+rVV10", "starting_structure": "a measured one from the Crystallography Open Database"}, "values": {"mean_charges_e": {"C": 0.04, "H": 0.06, "O": -1.19, "Cl": -0.27}, "charges_of_unlike_sites_e": {"C1": -0.03, "C2": 0.99, "C3": 0.01, "C4": -0.05, "C5": -0.05, "C6": 0.0, "C7": -0.02, "C8": -0.02, "C9": -0.02, "C10": 0.01, "C11": -0.06, "C12": -0.05, "C13": 0.0, "C14": -0.02, "C15": -0.02, "C16": -0.01, "C17": -0.03, "H1": 0.08, "H2": 0.03, "H3": 0.03, "H4": 0.05, "H5": 0.05, "H6": 0.02, "H7": 0.06, "H8": 0.01, "H9": 0.07, "H10": 0.1, "H11": 0.1, "H12": 0.09, "H13": 0.03, "H14": 0.03, "H15": 0.08}, "mean_basin_volumes_Å3": {"C": 10.2, "H": 6.4, "O": 17.8, "Cl": 29.3}}, "ground_state": {"method": "r²SCAN+rVV10", "program": "our DFT code", "energy_above_hull_meV_per_atom": 170, "magnetic_order": "none"}, "notes_on_the_results": {"notes": ["The remaining notes are on the crystal's structure and ground state.", "Its volume ends 8% smaller than in the measured structure from which it began. The calculation leaves out thermal and zero-point expansion."]}, "run_times": {"this_property": ["Our DFT code, r²SCAN+rVV10 single point with Bader charges (68 atoms, 72 k-points): 35 s on 16 vCPUs (AMD EPYC)."]}}